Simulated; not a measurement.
{"formula": "Cs2BiCu3F12", "space_group": "R-3m", "property": "relaxed structure and formation energy", "method": {"name": "r²SCAN+U (U = 3 eV on Cu)", "program": "dft", "known_error": "On oxides, oxysalts and halides of mono- and divalent Cu in our tests, each left out of the fit of its elements' energies, it missed measured formation enthalpies by 0.02 eV per atom on average. Its competing phases and elements may have used any of our builds. Put on one zero, their energies agreed within 0.13 meV per atom in nine of ten, but about one magnetic run in fifty ended in another state."}, "notes": ["A learned potential took the relaxation's first steps, and DFT finished it. No distortion of lower symmetry was looked for, except any that an order of spins or orbitals brings, so the crystal may be unstable against one.", "The values with spin–orbit coupling rest on a further run, with no atom moved and the spins started along c. All the others leave it out. In our tests on four compounds of Pb, formation energies lay 0.12 eV per atom below measured enthalpies on average without the coupling, and 0.03 below with it.", "The hull is built from a list of measured and predicted phases of these elements, in the same method. Most of those were relaxed by a learned potential and then loosely by DFT, which in a few left the potential's cell as it was.", "The energies of the metals with a U, and of O₂, F₂ and Cl₂, each have a shift that is fitted to measured formation enthalpies.", "A label such as F1 counts that element's sites, in the structure's order.", "The formation energy is relative to bcc Cs, rhombohedral Bi, Cu's fitted energy and F₂'s fitted energy.", "Our list of phases has no other structure of this formula, so none was compared.", "Its gap is called direct or indirect in the zone of the magnetic cell, which is twice as large as the crystal's primitive cell and folds its bands.", "In our tests on five chlorides and bromides, the gap in r²SCAN with a U was up to 1.5 eV too narrow. We have tested no fluoride, whose gap may be several eV too narrow.", "r²SCAN+U can choose the wrong magnetic order, or give one to a crystal that really has none.", "Where Cu is beyond divalent, the gap and the moments can be false: r²SCAN with a U gave both to LaCuO₃, whose films are paramagnetic metals (Wang et al., arXiv:2504.07369, 2025)."], "caution": "Some of these results are doubtful; see the notes after them.", "structure": {"cell": {"a": 7.213, "c": 20.475}, "sites": [["Cs", "6c", 0, 0, 0.3982], ["Bi", "3a", 0, 0, 0], ["Cu", "9d", 0.5, 0, 0.5], ["F", "18h", 0.1295, 0.8705, 0.1757], ["F", "18h", 0.1451, 0.8549, 0.9438]], "relaxed_in": "r²SCAN+U (U = 3 eV on Cu)", "before_relaxation": {"source": "a calculated one from the Alexandria database", "space_group": "R-3m", "cell": {"a": 7.52, "c": 18.699}, "sites": [["Cs", "6c", 0, 0, 0.3902], ["Bi", "3a", 0, 0, 0], ["Cu", "9d", 0.5, 0, 0.5], ["F", "18h", 0.1276, 0.8724, 0.1704], ["F", "18h", 0.1541, 0.8459, 0.9411]]}}, "values": {"formation_energy_eV_per_atom": -2.276, "energy_above_hull_meV_per_atom": 23, "band_gap_eV": 0.54, "gap_is_direct": false, "least_direct_gap_eV": 0.62, "density_g_per_cm3": 4.82, "volume_Å3_per_atom": 17.08, "magnetic_order": "antiferromagnetic", "kind_of_order_is_decided_in_this_method": false, "net_moment_μB_per_formula_unit": 0.0, "formation_energy_with_spin_orbit_eV_per_atom": -2.245, "band_gap_with_spin_orbit_eV": 0.55, "dimensions_of_bonding": 3, "is_polar": false, "nearest_neighbours_Å": {"Cu–F": 1.9, "Bi–F": 2.15, "Cs–F": 3.18}, "neighbours": {"Cs": "15 F at 3.18 to 3.62 Å", "Bi": "6 F at 2.15 Å [BiF₆ octahedron, angles 86 to 94°]", "Cu": "6 F (4 at 1.90 and 2 at 2.28 Å) [CuF₆ octahedron, uneven bonds, angles 85 to 95°]", "F1": "2 Cu at 1.90 Å (143° apart) and 2 Cs at 3.18 and 3.41 Å", "F2": "1 Bi at 2.15 Å, 1 Cu at 2.28 Å (Bi–F–Cu 129°) and 3 Cs (1 at 3.42 and 2 at 3.62 Å)"}, "shortest_distances_of_other_pairs_Å": {"Cu–Cu": 3.61, "Bi–Cu": 4.0}, "lowest_mixture_of_other_formulas": [{"formula": "CsCu2F5", "space_group": "P2_1/c", "share_of_atoms": 0.593, "formation_energy_eV_per_atom": -2.2}, {"formula": "CsBiF6", "space_group": "R-3", "share_of_atoms": 0.222, "formation_energy_eV_per_atom": -2.429, "structure_is_from": "the Materials Project"}, {"formula": "CsBi3F10", "space_group": "Fm-3m", "share_of_atoms": 0.13, "formation_energy_eV_per_atom": -2.712, "structure_is_from": "Alexandria"}, {"formula": "CuF2", "space_group": "P2_1/c", "share_of_atoms": 0.056, "formation_energy_eV_per_atom": -1.878, "structure_is_from": "the Materials Project"}], "energy_above_that_mixture_meV_per_atom": 23}, "notes_on_the_results": {"notes": ["Through its 6 F, Bi shares corners with 6 Cu. Through its 6 F, Cu shares corners with 2 Bi and 4 Cu (Cu–F–Cu 143°). That count leaves out Cs.", "The magnetic order is undecided, since the lowest states are too close to rank with confidence.", "The gap depends on the order: in r²SCAN+U and on the same k-points, another state, with a net moment of 2.0 μB per formula unit, has a gap that is 0.13 eV narrower.", "In its magnetic order, a distortion shifts atoms by up to 0.03 Å, which is averaged out in the structure that is given. Before that averaging, 1/3 of Cu has 6 F (2 at 1.90, 2 at 1.91 and 2 at 2.27 Å) and 2/3 has 6 F (4 at 1.90 to 1.91 and 2 at 2.27 to 2.30 Å).", "Occupations of the d shells' natural orbitals, out of 1 for each spin, with U = 3 eV on Cu: Cu, majority 1.00 × 2, 0.99 × 3 and minority 1.00 × 2, 0.99, 0.97, 0.21.", "The electrons with a U may settle in several states, and this is the lowest that a search found in this cell.", "Spin–orbit coupling changes the gap by at most a third, and on average narrows the direct gaps by under a third of the least one, so the bands are taken not to be inverted by it. Its band edges weren't searched for again with spin–orbit coupling, so its gap with that may be too wide."]}, "run_times": {"relaxation_and_ground_state": ["The learned potential PET-MAD, first guess at the structure, which DFT may not use (18 atoms): 12 s on 4 vCPUs (Intel Xeon).", "r²SCAN+U single point, 4 runs (18 atoms): from 15 s (48 k-points, light settings) to 63 s (50 k-points, spin-polarised) on 4 vCPUs (Intel Xeon), summing to 2.6 min.", "r²SCAN+U single point, 15 runs (spin-polarised): from 13 s (18 atoms, 48 k-points, light settings) to 83 s (36 atoms, 32 k-points, light settings) on 16 vCPUs (Intel Xeon), summing to 10 min.", "r²SCAN+U search for the lowest filling of the orbitals, 2 runs (spin-polarised, light settings): 1.9 min (36 atoms, 6 k-points) and 6.2 min (18 atoms, 2×2×2 k-mesh) on 4 vCPUs (Intel Xeon).", "r²SCAN+U relaxation, 7 runs (spin-polarised): from 46 s (18 atoms, 128 k-points, 2 steps) to 2.0 min (36 atoms, 36 k-points, 5 steps) on 16 vCPUs (Intel Xeon), summing to 8.4 min.", "r²SCAN+U single point with band energies, 3 runs (36 atoms, spin-polarised): from 51 s (24 k-points, bands at 13 k-points) to 3.5 min (64 k-points, bands at 96 k-points) on 16 vCPUs (Intel Xeon), summing to 6.5 min.", "r²SCAN+U+SOC single point with band energies (36 atoms, 24 k-points, bands at 13 k-points): 89 s on 16 vCPUs (Intel Xeon).", "Together these used 7.8 vCPU-hours."]}}